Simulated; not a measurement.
{"title": "Selective deposition: HfCpCl₃ [trichloro(cyclopentadienyl)hafnium] on a layer of the inhibitor SiMe₃(NMe₂) [(dimethylamino)trimethylsilane] on amorphous HfO₂ with 6.7 OH per nm²", "layer": {"each_molecule_binds_by": "SiMe₃(NMe₂) + H* → SiC₃H₉* + C₂H₇N", "note": "The layer is taken as given here, whether or not it would form and last at a process's temperature."}, "notation": "A star marks what is bound to the surface, and an inhibitor's group is written as its formula in square brackets.", "series": [{"series": "Selective deposition: HfCpCl₃ [trichloro(cyclopentadienyl)hafnium] on a layer of SiMe₃(NMe₂) [(dimethylamino)trimethylsilane] on each surface", "what_changes": "the surface"}, {"series": "Selective deposition: each precursor on a layer of SiMe₃(NMe₂) [(dimethylamino)trimethylsilane] on amorphous HfO₂ with 6.7 OH per nm²", "what_changes": "the precursor"}, {"series": "Selective deposition: HfCpCl₃ [trichloro(cyclopentadienyl)hafnium] on a layer of each inhibitor on amorphous HfO₂ with 6.7 OH per nm²", "what_changes": "the inhibitor"}], "method": {"slab": "The slab was cut from a glass that the learned potential PET-MAD-S 1.6 quenched from the melt, and that r²SCAN+rVV10 relaxed to zero stress. Its lower part is held, and carries three split water molecules. That potential placed the water, and annealed the slab, and r²SCAN+rVV10 then chose among several forms. Learned potentials proposed the layer's packing. For this record DFT relaxed all but the 49 held atoms of the slab's 141 (Hf₂₈Si₃C₉H₃₈O₆₃), in a periodic cell of 11.05 by 10.82 Å at 92° (1.19 nm²) that is 32.5 Å high. Those atoms and that height are the full layer's.", "dft": "Plane-wave PAW DFT, with a cutoff of 540 eV (around which the plane waves fade out), the Γ point alone, Gaussian smearing of 0.01 eV and a dipole correction. Each gas is one molecule in a box, at the same cutoff. Structures were converged on r²SCAN+rVV10's own forces, to 0.05 eV/Å, or at worst 0.1, unless a doubt says otherwise, by our optimiser, in which a learned potential only chooses the next point. Each energy is then a single point with a search for lower electronic states, magnetic ones included. The values in HSE06-D3(BJ), optB88-vdW, rev-vdW-DF2 and ωB97M-V are such single points on r²SCAN+rVV10's structures, and not those methods' own minima or saddles.", "search": "The structures were proposed by the potential PET-MAD (PET-MAD-S 1.6, learned from r²SCAN without spin), with D3(BJ) added. For binding, the whole precursor was dropped on the layer from up to 32 starts, and the lowest were briefly annealed with the layer. A reaction's own start counts as bound too, unless the potential's way in to it has a hump that would hinder it. A lower start behind such a hump is noted, or listed as a reaction if it binds by over 1.8 eV. Each search's energies count from the lowest, in DFT, of a few forms of the layer alone, among them any lower one that it had itself made. These reactions were searched, unless a note says otherwise: the sort that is fastest on the clean face and up to two others, at the roomiest places that the layer leaves, and the likeliest of a few sorts of attack on the inhibitor. For each, the precursor was lowered into the layer from up to 32 starts, held with its bonds half made, and annealed. The lowest structures were climbed to saddles, or scanned along those bonds. Where the top was low, the precursor was also drawn back out by stages, to look for a higher point on its way in. DFT then converged the best path's top and its products, but didn't follow the path between them. A saddle has a negative curvature in DFT along the reacting bonds, and may have soft unstable motions besides. Where none was reached, the top is a structure that springs held, without the springs' energy, which can lie above or below the true saddle. Where the way in has a top too, the values are for the one whose free energy at 500 K is estimated to be higher, and each rate takes whichever is higher by its own method and temperature. One search or more was repeated with springs that keep the face's reacting atoms or the attacked inhibitor in place, as its first path had strayed. That can also bar a real path, such as one that pulls an atom out of the face. A second learned potential also annealed some of the best structures, and its structure is used where DFT found that clearly lower. A lower pose or path, or another reaction altogether, may exist.", "states": "All of these are r²SCAN+rVV10's, unless a key names another method. An atom's number is its place in the cell, and a bonded neighbour is any atom within about 1.3 times the sum of the covalent radii, which at a saddle can be a mere contact. Energies count from the surface before the step, with any arriving gas far away. A slab's gap and edges are those of the whole thin slab at its k-points, surface states and underside included, so they aren't the material's own. The dipole is the whole cell's, and is positive where its positive end is on top. The room above a site is the mean distance to the inhibitors' nearest heavy atom from points 1.5, 3 and 4.5 Å above it, each counted up to 6 Å. Positions are those of the precursor and the atoms that hold it, with the vacuum along +z.", "rates": "Rates are by transition-state theory, from each named method's energies on r²SCAN+rVV10's structures, with a value for each temperature. The spread is the range of the methods' logarithms. rev-vdW-DF2 and optB88-vdW are close kin, so their agreement shows little. Gases are ideal, with their translation, rigid rotation, symmetry number and spin. Calculated vibrations are r²SCAN+rVV10's harmonic ones, of the whole molecule and of the surface's light atoms that it engages. A small imaginary one counts as real, and any under 50 cm⁻¹ is raised to that. Estimated vibrations come from a rule of ours, which turns a gas's rigid motions into soft vibrations and is fitted to calculated ones, so their prefactors are only typical ones. On 919 calculated states, most of them outside that fit, it misses the free energy's thermal part by 12% on average (about 13-fold in a rate at 280 °C), and by far more with bulky ligands, so it's shifted to match a like calculated state where there is one. For a bulky precursor that is bonded or reacting on an insulator's layer, that shift instead comes from fits of ours to how tightly its structure is held, made on about 4,000 calculated states. With each face left out in turn, they miss those states' thermal part by 5% on average (about threefold in a rate at 250 °C). They're less sure in the most crowded states, and at a top that is no saddle. Every site is taken to cover 0.2 nm², to match the calculated one, to ignore its neighbours and to trap each molecule that strikes it while it's empty. Desorption follows from that by detailed balance. “At once” marks a constant over kT/h, about 10¹³ s⁻¹, where this theory fails and no spread is given. A reaction's rate is how fast an unreacted site is converted for good, if that were its only reaction. A product can fall back until its by-product leaves, or until a further step uses it up, which is assumed to take a second. Only the time that a site spends unreacted is counted, so a rate can exceed that step's. The rate includes the wait for a molecule, so it can't exceed the collisions, and methods that all reach that limit may still differ on the barrier. Tunnelling, other conformers and a weakly bound molecule's free gliding are left out, so the spread isn't the whole error. These are single steps on an ideal face, and not rates of growth."}, "known_errors": ["This method's transition states missed our check against measurements: r²SCAN+rVV10 put 18 of 19, mostly of small molecules on silicon and metals, lower against the gas than experiments do, and was off by 0.38 eV on average (76% of their mean size, or 3.7 decades in a rate at 250 °C), and rev-vdW-DF2 by 0.30 eV (59%). A second check judged r²SCAN+rVV10's mean errors by pass marks that we fixed beforehand. Its measurements are mostly of small molecules, and its desorptions mostly of weakly bound ones, near 200 K. The 55 free-energy barriers to desorption from metals were 22% off, mostly too high, which passes, but is no better than guessing one value for all (rev-vdW-DF2 was 30% off, mostly too low, and misses). Without Au and Ag r²SCAN+rVV10's error is 32%, which would miss. The 31 on bare oxides and graphite were 18% off, which passes (rev-vdW-DF2 was 29% off, and misses). The 20 prefactors of desorption were 1.5 decades off, mostly too high, which only just passes, but is no better than guessing one value for all. The 16 free-energy barriers to a first reaction on metals were 26% off, mostly too low, which misses (rev-vdW-DF2 was 26% off, mostly too low, and misses). The 14 free-energy barriers to a layer's decomposition on metals were 51% off, mostly too high, which misses, and is no better than guessing one value for all (rev-vdW-DF2 was 50% off, and misses). The worst was four times too high, in a perfect layer that left its fragments no free site, and 3 more layers gave no value. The 10 chances that a precursor reacts at a collision were 4.2 decades off, too high in 8, which misses, and is no better than guessing one value for all (rev-vdW-DF2 was 4.0 decades off, too high in 8, and misses). About half of those references are our estimates from the dose that saturates a face, whereas the calculation is for its best site. The 12 chances that H₂ or CH₄ reacts at a collision with a metal were 1.6 decades off, too high in 12, which passes (rev-vdW-DF2 was 1.0 decades off, too high in 10, and passes). The 43 full layers' densities were 27% off, which misses. On metals the outcome was right for 42 of 43 molecules that react on heating, and 18 of 27 that leave whole, which misses. Another 5 of its slowest cases hadn't ended. No rate was checked for a precursor of Mo, Ru or Hf, on a native oxide, or for any precursor on a layer.", "The layer is one packing in a small periodic cell, on an ideal slab, and a missing molecule repeats in every cell. A real layer has a range of gaps, and boundaries and dirt, and can spread aside to make room. A co-reactant can also change it, as by hydrolysing a silane's remaining ligands. So these numbers don't say whether a real film grows. No barrier in a layer has been checked against a measurement.", "Forty cases on layers were searched again, from another seed and with twice the effort. In r²SCAN+rVV10, 76 bound states moved by 0.06 eV on average (5% of the binding), and three were lower by 0.2 to 0.9 eV. 126 reactions' tops moved by 0.15 eV (13% of their mean distance from the gas's level): 12 were lower by 0.2 to 1.3 eV, and 14 higher by 0.2 to 1.0. So the fastest rate at 250 °C moved over a hundredfold on 17 of 75 faces. Both searches share their potentials and their rules for sites, and can miss the same path.", "Outside the rates, energies are electronic ones, extrapolated to no smearing, with no zero-point, thermal or entropy terms and no spin–orbit coupling. They hold for this slab and coverage, and the slab's size wasn't varied for this case.", "These are calculated steps on ideal slabs, and no forecast of whether or where a film grows, even where the methods agree. A rule that we built on such steps called 22 of 50 published cases of selective deposition rightly (44%), where always saying “no selectivity” gets 25."], "doubts": ["This is one patch of 1.2 nm² of one glass, whose sites differ from each other and from other patches'."], "on_the_full_layer": {"the_layer_alone": {"room_above_the_roomiest_site_Å": 3.7, "gap_eV": {"r²SCAN+rVV10": 4.37, "HSE06-D3(BJ)": 5.39}, "band_edges_from_the_vacuum_eV": {"r²SCAN+rVV10": {"highest_filled": -5.53, "lowest_empty": -1.16}, "HSE06-D3(BJ)": {"highest_filled": -6.22, "lowest_empty": -0.83}}, "dipole_e_Å": 0.61}, "binding": {"value": {"quantity": "adsorption energy of the whole precursor, which is negative where it binds", "eV": {"r²SCAN+rVV10": -0.76, "HSE06-D3(BJ)": -0.94, "optB88-vdW": -0.93, "rev-vdW-DF2": -0.63, "ωB97M-V": -0.88}, "agreement": "The slab's 5 methods with dispersion agree on the sign, and span 0.31 eV, or 41% of r²SCAN+rVV10's value."}, "held_by": "no bond or hydrogen bond, going by distances", "shortest_distances_Å": {"its Cl to the face's H": 2.74}, "height_of_its_Hf_above_the_undisturbed_layer's_highest_heavy_atom_Å": 0.1, "bader_charge_of_the_bound_molecule_e": 0.0}, "reactions": [{"sort": "exchange of its C₅H₅ with the face's O–H", "equation": "O–H* + HfCpCl₃ → O–HfCl₃* + CpH"}, {"sort": "exchange of its Cl with the face's O–H", "equation": "O–H* + HfCpCl₃ → O–Hf(C₅H₅)Cl₂* + HCl"}, {"sort": "an attack across the Si–O bond that anchors the inhibitor", "equation": "O–[C₃H₉Si]* + HfCpCl₃ → O–Hf(C₅H₅)Cl₂* + [C₃H₉Si]Cl"}], "not_searched": ["The clean face's reaction HfCpCl₃ → Hf(C₅H₅)Cl₂* + Cl* wasn't searched here."], "rates": {"celsius": [150, 250, 350], "gas_pressure_Pa": 10, "log10_collisions_with_a_site_per_second": [4.1, 4.1, 4.1], "the_whole_molecule": {"vibrations": "estimated", "entropy_of_adsorption_J_per_mol_K_at_250_C_and_1_bar": -189, "desorption": {"log10_prefactor_per_second_at_250_C": 17.8, "arrhenius_activation_energy_eV_at_250_C": {"r²SCAN+rVV10": 0.64, "rev-vdW-DF2": 0.52, "optB88-vdW": 0.82, "HSE06-D3(BJ)": 0.82, "ωB97M-V": 0.76}, "log10_rate_constant_per_second": {"r²SCAN+rVV10": [10.1, 11.6, 12.5], "rev-vdW-DF2": [11.5, 12.7, "at once"], "optB88-vdW": [8.0, 9.8, 11.1], "HSE06-D3(BJ)": [7.9, 9.8, 11.1], "ωB97M-V": [8.6, 10.4, 11.6], "spread": [3.6, 2.9, null]}}, "log10_share_of_sites_taken_if_it_did_not_react": {"r²SCAN+rVV10": [-5.9, -7.5, -8.5], "rev-vdW-DF2": [-7.4, -8.6, -9.5], "optB88-vdW": [-3.8, -5.8, -7.1], "HSE06-D3(BJ)": [-3.8, -5.7, -7.0], "ωB97M-V": [-4.5, -6.3, -7.5], "spread": [3.6, 2.9, 2.5]}}, "reactions": [{"equation": "O–H* + HfCpCl₃ → O–HfCl₃* + CpH"}, {"equation": "O–H* + HfCpCl₃ → O–Hf(C₅H₅)Cl₂* + HCl"}, {"equation": "O–[C₃H₉Si]* + HfCpCl₃ → O–Hf(C₅H₅)Cl₂* + [C₃H₉Si]Cl, where the inhibitor's group is in square brackets", "vibrations": "estimated", "over_its_transition_state_from_the_bound_molecule": {"log10_prefactor_per_second_at_250_C": 11.3, "log10_rate_constant_per_second": {"r²SCAN+rVV10": [-17.1, -11.7, -8.0], "rev-vdW-DF2": [-17.5, -12.0, -8.3], "optB88-vdW": [-17.3, -11.8, -8.1], "HSE06-D3(BJ)": [-17.9, -12.4, -8.6], "ωB97M-V": [-15.4, -10.3, -6.8], "spread": [2.5, 2.1, 1.8]}}, "log10_rate_per_site_per_second_if_it_were_the_only_reaction": {"r²SCAN+rVV10": [-23.1, -19.2, -16.5], "rev-vdW-DF2": [-24.9, -20.7, -17.7], "optB88-vdW": [-21.1, -17.6, -15.2], "HSE06-D3(BJ)": [-21.7, -18.1, -15.6], "ωB97M-V": [-19.9, -16.6, -14.3], "spread": [5.0, 4.1, 3.4]}}]}}, "on_the_layer_with_one_molecule_missing": {"the_layer_alone": {"room_above_the_roomiest_site_Å": 4.4, "gap_eV": {"r²SCAN+rVV10": 4.33, "HSE06-D3(BJ)": 5.29}, "band_edges_from_the_vacuum_eV": {"r²SCAN+rVV10": {"highest_filled": -5.56, "lowest_empty": -1.23}, "HSE06-D3(BJ)": {"highest_filled": -6.25, "lowest_empty": -0.97}}, "dipole_e_Å": 0.58}, "binding": {"doubts": ["Some of these results are doubtful; see the notes after them."], "value": {"quantity": "adsorption energy of the whole precursor, which is negative where it binds", "eV": {"r²SCAN+rVV10": -1.28, "HSE06-D3(BJ)": -1.51, "optB88-vdW": -1.33, "rev-vdW-DF2": -0.96, "ωB97M-V": -1.53}, "agreement": "The slab's 5 methods with dispersion agree on the sign, and span 0.57 eV, or 45% of r²SCAN+rVV10's value."}, "held_by": "bonding of its Hf to the face's O and bonding of its Cl to the face's Hf", "shortest_distances_Å": {"its Cl to the face's Hf": 2.7, "its Hf to the face's O": 2.1}, "height_of_its_Hf_above_the_undisturbed_layer's_highest_heavy_atom_Å": -2.8, "bader_charge_of_the_bound_molecule_e": -0.11, "changes_among_the_surface's_own_bonds": "O99–H103 formed, and O77–H103 parted", "notes_on_the_results": {"doubts": ["A proton of the surface has already moved in the bound state, from which no path was searched, so a barrier from it is an upper limit, and a rate that waits on it a lower one."]}}, "reactions": [{"sort": "exchange of its C₅H₅ with the face's O–H", "equation": "O–H* + HfCpCl₃ → O–HfCl₃* + CpH"}, {"sort": "exchange of its Cl with the face's O–H", "equation": "O–H* + HfCpCl₃ → O–Hf(C₅H₅)Cl₂* + HCl"}, {"sort": "an attack across the Si–O bond that anchors the inhibitor", "equation": "O–[C₃H₉Si]* + HfCpCl₃ → O–Hf(C₅H₅)Cl₂* + [C₃H₉Si]Cl", "outcome": "DFT converged a saddle, which in the learned potential leads from the whole precursor to the products. On the way in between the inhibitors, the potential found no hump that lay above both its own top of the reaction and a level 1.1 eV under the gas.", "values": [{"quantity": "energy of the saddle, from the layer and the gas apart", "eV": {"r²SCAN+rVV10": 0.97, "HSE06-D3(BJ)": 0.84, "optB88-vdW": 0.82, "rev-vdW-DF2": 1.08, "ωB97M-V": 0.83}, "agreement": "The slab's 5 methods with dispersion agree on the sign, and span 0.26 eV, or 27% of r²SCAN+rVV10's value."}, {"quantity": "barrier, from the bound precursor to the saddle", "eV": {"r²SCAN+rVV10": 2.25, "HSE06-D3(BJ)": 2.35, "optB88-vdW": 2.15, "rev-vdW-DF2": 2.04, "ωB97M-V": 2.37}, "agreement": "The slab's 5 methods with dispersion span 0.33 eV, or 15% of r²SCAN+rVV10's value."}, {"quantity": "reaction energy with all the products on the surface, from the layer and the gas apart", "eV": {"r²SCAN+rVV10": -0.44, "HSE06-D3(BJ)": -0.6, "optB88-vdW": -0.59, "rev-vdW-DF2": -0.32, "ωB97M-V": -0.55}, "agreement": "The slab's 5 methods with dispersion agree on the sign, and span 0.28 eV, or 64% of r²SCAN+rVV10's value."}, {"quantity": "reaction energy with its last product in the gas, from the layer and the gas apart", "eV": {"r²SCAN+rVV10": -0.18, "HSE06-D3(BJ)": -0.26, "optB88-vdW": -0.21, "rev-vdW-DF2": -0.17, "ωB97M-V": -0.19}, "agreement": "The slab's 5 methods with dispersion agree on the sign, and span 0.09 eV, or 50% of r²SCAN+rVV10's value."}], "states": [{"state": "the reaction's top", "energy_eV": 0.97, "lengths_Å": {"Si117–Cl141": 2.43, "Hf130–O102": 2.04, "Si117–O102": 2.16, "Hf130–Cl141": 2.58}, "height_of_its_Hf_above_the_undisturbed_layer's_highest_heavy_atom_Å": -1.5, "other_changes_among_the_surface's_own_bonds": "O51–Hf55 parted", "bonded_neighbours_Å": {"O102": "Hf130 2.04, Hf55 2.14, Si117 2.16", "Si117": "C126 1.86, C118 1.87, C122 1.88, O102 2.16, Cl141 2.43", "Hf130": "O102 2.04, Cl143 2.38, Cl142 2.47, Cl141 2.58, C135 2.49, C131 2.49, C133 2.50, C132 2.51, C134 2.51", "Cl141": "Si117 2.43, Hf130 2.58"}, "bader_charges_e": {"O102": -1.38, "Si117": 2.87, "Hf130": 2.4, "Cl141": -0.7}, "gap_eV": {"r²SCAN+rVV10": 3.64, "HSE06-D3(BJ)": 4.71}, "dipole_e_Å": 0.02}, {"state": "the products on the surface", "energy_eV": -0.44, "lengths_Å": {"Si117–Cl141": 2.14, "Hf130–O102": 1.92, "Si117–O102": 4.09, "Hf130–Cl141": 2.88}, "height_of_its_Hf_above_the_undisturbed_layer's_highest_heavy_atom_Å": -1.4, "bonded_neighbours_Å": {"O102": "Hf130 1.92, Hf55 2.04", "Si117": "C126 1.85, C122 1.85, C118 1.86, Cl141 2.14", "Hf130": "O102 1.92, Cl143 2.41, Cl142 2.44, Cl141 2.88, C135 2.49, C131 2.50, C132 2.50, C133 2.52, C134 2.52", "Cl141": "Si117 2.14, Hf130 2.88"}, "bader_charges_e": {"O102": -1.28, "Si117": 2.94, "Hf130": 2.41, "Cl141": -0.79}, "gap_eV": {"r²SCAN+rVV10": 3.83, "HSE06-D3(BJ)": 4.9}, "dipole_e_Å": 0.31}, {"state": "the surface without what leaves", "energy_eV": -0.18, "lengths_Å": {"Hf130–O102": 1.89}, "height_of_its_Hf_above_the_undisturbed_layer's_highest_heavy_atom_Å": -1.4, "bonded_neighbours_Å": {"O102": "Hf130 1.89, Hf55 2.04", "Hf130": "O102 1.89, Cl143 2.36, Cl142 2.39, C131 2.47, C135 2.48, C134 2.50, C132 2.52, C133 2.54"}, "bader_charges_e": {"O102": -1.27, "Hf130": 2.39}, "gap_eV": {"r²SCAN+rVV10": 4.16, "HSE06-D3(BJ)": 5.21}, "dipole_e_Å": 0.11}]}], "not_searched": ["The clean face's reaction HfCpCl₃ → Hf(C₅H₅)Cl₂* + Cl* wasn't searched here."], "rates": {"celsius": [150, 250, 350], "gas_pressure_Pa": 10, "log10_collisions_with_a_site_per_second": [4.1, 4.1, 4.1], "the_whole_molecule": {"vibrations": "estimated", "entropy_of_adsorption_J_per_mol_K_at_250_C_and_1_bar": -214, "desorption": {"log10_prefactor_per_second_at_250_C": 19.0, "arrhenius_activation_energy_eV_at_250_C": {"r²SCAN+rVV10": 1.18, "rev-vdW-DF2": 0.85, "optB88-vdW": 1.22, "HSE06-D3(BJ)": 1.4, "ωB97M-V": 1.43}, "log10_rate_constant_per_second": {"r²SCAN+rVV10": [5.0, 7.7, 9.5], "rev-vdW-DF2": [8.9, 10.9, 12.2], "optB88-vdW": [4.4, 7.2, 9.1], "HSE06-D3(BJ)": [2.3, 5.5, 7.7], "ωB97M-V": [2.0, 5.3, 7.5], "spread": [6.9, 5.6, 4.7]}}, "log10_share_of_sites_taken_if_it_did_not_react": {"r²SCAN+rVV10": [-0.9, -3.6, -5.4], "rev-vdW-DF2": [-4.8, -6.8, -8.1], "optB88-vdW": [-0.5, -3.1, -5.1], "HSE06-D3(BJ)": [0.0, -1.4, -3.6], "ωB97M-V": [0.0, -1.2, -3.4], "spread": [4.8, 5.6, 4.7]}}, "reactions": [{"equation": "O–H* + HfCpCl₃ → O–HfCl₃* + CpH"}, {"equation": "O–H* + HfCpCl₃ → O–Hf(C₅H₅)Cl₂* + HCl"}, {"equation": "O–[C₃H₉Si]* + HfCpCl₃ → O–Hf(C₅H₅)Cl₂* + [C₃H₉Si]Cl, where the inhibitor's group is in square brackets", "vibrations": "estimated", "over_its_transition_state_from_the_bound_molecule": {"log10_prefactor_per_second_at_250_C": 12.6, "log10_rate_constant_per_second": {"r²SCAN+rVV10": [-14.1, -9.0, -5.5], "rev-vdW-DF2": [-11.5, -6.9, -3.8], "optB88-vdW": [-12.8, -8.0, -4.7], "HSE06-D3(BJ)": [-15.2, -9.9, -6.3], "ωB97M-V": [-15.4, -10.1, -6.4], "spread": [3.9, 3.2, 2.6]}}, "log10_rate_per_site_per_second_if_it_were_the_only_reaction": {"r²SCAN+rVV10": [-15.0, -12.6, -11.0], "rev-vdW-DF2": [-16.3, -13.7, -11.9], "optB88-vdW": [-13.3, -11.1, -9.7], "HSE06-D3(BJ)": [-15.2, -11.4, -9.9], "ωB97M-V": [-15.4, -11.3, -9.9], "spread": [3.0, 2.6, 2.2]}}]}}, "run_times": ["annealing of the layer with the learned potential PET-MAD and D3(BJ), 2 runs (129 to 141 atoms): 707 to 1,006 s each on 16 vCPUs (AMD EPYC).", "search for the precursor's poses on the layer with the learned potential PET-MAD and D3(BJ), 2 runs (143 to 155 atoms): 678 to 897 s each on 16 vCPUs (AMD EPYC).", "search for the precursor's reaction in the layer with the learned potential PET-MAD and D3(BJ), 7 runs (143 to 155 atoms): 2,316 to 4,098 s each on 16 vCPUs (AMD EPYC, Intel Xeon).", "r²SCAN+rVV10 relaxation of a molecule in the DFT code, with the learned potential PET-MAD choosing the steps, 5 runs (2 to 14 atoms): 15 to 64 s each on 8 vCPUs (AMD EPYC, Intel Xeon).", "r²SCAN+rVV10 single point of a molecule in the DFT code, with a search for lower electronic states, 5 runs (2 to 14 atoms): 16 to 114 s each on 8 vCPUs (AMD EPYC, Intel Xeon).", "r²SCAN+rVV10 relaxation, with the learned potential PET-MAD choosing the steps, 24 runs (129 to 155 atoms): 34 to 427 s each on 16 vCPUs (AMD EPYC, Intel Xeon).", "anneals by molecular dynamics, and relaxations with a learned potential, and not DFT, 8 runs (143 to 155 atoms): 130 to 229 s each on one shared H100.", "r²SCAN+rVV10 single point, with a search for lower electronic states, 24 runs (129 to 155 atoms): 95 to 828 s each on 16 vCPUs (AMD EPYC, Intel Xeon).", "r²SCAN+rVV10 search for a saddle in the DFT code, with the learned potential PET-MAD choosing the steps, 6 runs (143 to 155 atoms): 104 to 363 s each on 16 vCPUs (AMD EPYC, Intel Xeon).", "r²SCAN+rVV10 held relaxation, with the learned potential PET-MAD choosing the steps (155 atoms): 52 s on 16 vCPUs (AMD EPYC).", "rev-vdW-DF2 single point, with a search for lower electronic states, 5 runs (129 to 144 atoms): 56 to 92 s each on 16 vCPUs (AMD EPYC, Intel Xeon).", "optB88-vdW single point, with a search for lower electronic states, 5 runs (129 to 144 atoms): 52 to 305 s each on 16 vCPUs (AMD EPYC, Intel Xeon).", "HSE06-D3(BJ) single point, with a search for lower electronic states (141 atoms): 21 s on one H100.", "ωB97M-V single point, with a search for lower electronic states, 2 runs (129 to 141 atoms): 46 to 47 s each on one H200.", "rev-vdW-DF2 single point of a molecule in the DFT code, with a search for lower electronic states, 5 runs (2 to 14 atoms): 15 to 131 s each on 8 vCPUs (AMD EPYC, Intel Xeon).", "optB88-vdW single point of a molecule in the DFT code, with a search for lower electronic states, 5 runs (2 to 14 atoms): 11 to 129 s each on 8 vCPUs (AMD EPYC, Intel Xeon).", "HSE06-D3(BJ) single point of a molecule in the DFT code, with a search for lower electronic states (14 atoms): 14 s on one H100.", "ωB97M-V single point of a molecule in the DFT code, with a search for lower electronic states (14 atoms): 28 s on one H100.", "HSE06-D3(BJ) single point of a molecule in the DFT code, with a search for lower electronic states, 4 runs (2 to 14 atoms): 14 to 55 s each on 8 vCPUs (AMD EPYC, Intel Xeon).", "ωB97M-V single point of a molecule in the DFT code, with a search for lower electronic states, 4 runs (2 to 14 atoms): 35 to 156 s each on 8 vCPUs (AMD EPYC, Intel Xeon).", "rev-vdW-DF2 single points on 9 structures in the DFT code, with a search for lower electronic states (155 atoms): 1,806 s on 16 vCPUs (Intel Xeon).", "optB88-vdW single points on 9 structures in the DFT code, with a search for lower electronic states (155 atoms): 662 s on 16 vCPUs (AMD EPYC).", "HSE06-D3(BJ) single points on 9 structures in the DFT code, with a search for lower electronic states (155 atoms): 6,931 s on 16 vCPUs (Intel Xeon).", "a run of the DFT code that needed more memory (155 atoms): 14,726 s on 16 vCPUs (AMD EPYC).", "ωB97M-V single points on 9 structures in the DFT code, with a search for lower electronic states (155 atoms): 10,498 s on 32 vCPUs (AMD EPYC).", "r²SCAN+rVV10 force constants by finite differences in the DFT code, 9 runs (129 to 155 atoms): 350 to 4,365 s each on 16 vCPUs (AMD EPYC, Intel Xeon).", "r²SCAN+rVV10 force constants by finite differences in the DFT code (14 atoms): 839 s on 8 vCPUs (Intel Xeon).", "HSE06-D3(BJ) single point, with a search for lower electronic states (129 atoms): 19 s on one H200.", "HSE06-D3(BJ) single point, with a search for lower electronic states, 3 runs (129 to 144 atoms): 443 to 1,122 s each on 16 vCPUs (AMD EPYC, Intel Xeon).", "ωB97M-V single point, with a search for lower electronic states, 3 runs (129 to 144 atoms): 2,123 to 3,011 s each on 16 vCPUs (AMD EPYC, Intel Xeon).", "rev-vdW-DF2 single points on 10 structures in the DFT code, with a search for lower electronic states (143 atoms): 1,155 s on 16 vCPUs (Intel Xeon).", "optB88-vdW single points on 10 structures in the DFT code, with a search for lower electronic states (143 atoms): 1,168 s on 16 vCPUs (Intel Xeon).", "HSE06-D3(BJ) single points on 10 structures in the DFT code, with a search for lower electronic states (143 atoms): 4,741 s on 16 vCPUs (AMD EPYC).", "ωB97M-V single points on 10 structures in the DFT code, with a search for lower electronic states (143 atoms): 15,834 s on 16 vCPUs (AMD EPYC)."]}